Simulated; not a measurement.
{"formula": "NaLiPtO3", "space_group": "P2_1/m", "property": "effective masses", "method": {"name": "r²SCAN without spin–orbit coupling or phonons, as the bare bands' conductivity masses, averaged over each edge's carriers at 300 K", "program": "The DFT code and BoltzTraP2 26.3.1"}, "notes": ["A carrier's mass is the harmonic mean over directions.", "The distance to the next band is the least at one k-point, among the states within 0.1 eV of the edge.", "Spin–orbit coupling on its heavy atoms can change the masses markedly.", "Coordinates of k are in the reciprocal axes of the conventional cell.", "The remaining notes are on the crystal's structure and ground state.", "In our tests on compounds of Rh, Ir, Pd, Pt or Au with oxygen or a halogen, the gap in r²SCAN was typically 30 to 50% narrower than HSE06's, which may itself be too wide."], "caution": "Some of these results are doubtful; see the notes after them.", "structure": {"cell": {"a": 5.575, "b": 3.137, "c": 7.707, "beta": 98.43}, "sites": [["Na", "2e", 0.1131, 0.25, 0.1829], ["Li", "2e", 0.826, 0.25, 0.4605], ["Pt", "2e", 0.3862, 0.25, 0.8308], ["O", "2e", 0.0763, 0.25, 0.6662], ["O", "2e", 0.5117, 0.25, 0.3056], ["O", "2e", 0.7074, 0.25, 0.015]], "relaxed_in": "r²SCAN", "starting_structure": "a calculated one from the Alexandria database"}, "values": {"electron_mass_mₑ": 1.9, "electron_masses_by_direction_mₑ": {"along b": 0.93, "at 3° from the normal to the ab plane": 3.5, "at 3° from a": 5.0}, "electron_density_of_states_mass_mₑ": 5.2, "effective_density_of_conduction_states_at_300_K_per_cm3": 3e+20, "conduction_bottom_at": "near k = (0.2, 0.33, 0.37)", "distance_to_the_next_conduction_band_eV": 0.13, "hole_mass_mₑ": 4.9, "hole_masses_by_direction_mₑ": {"at 18° from [101]": 3.3, "along b": 4.5, "along [10−1]": 11}, "hole_density_of_states_mass_mₑ": 6.7, "effective_density_of_valence_states_at_300_K_per_cm3": 4.4e+20, "valence_top_at": "zone-boundary point k = (0.5, 0, 0)", "distance_to_the_next_valence_band_eV": 0.0}, "ground_state": {"method": "r²SCAN", "program": "dft", "energy_above_hull_meV_per_atom": 87, "magnetic_order": "none"}, "notes_on_the_results": {"notes": ["The gap of these bands, 1.94 eV, is well under HSE06's with spin–orbit coupling, 3.26, so their edges may be other states than the real ones, or have other shapes."], "on_the_method": {"known_error": "We have no test on bands as narrow as its holes', whose masses depend strongly on the functional, and whose real carriers often hop as small polarons."}}, "run_times": {"this_property": ["r²SCAN single point with band energies, 2 runs (12 atoms, 72 k-points): 8 s (bands at 1 k-point) and 23 s (bands at 114 k-points) on 4 vCPUs (Intel Xeon).", "r²SCAN single point with band energies, 4 runs (12 atoms, 72 k-points): from 6 s (bands at 268 k-points) to 15 s (bands at 320 k-points) on 16 vCPUs (Intel Xeon), summing to 50 s.", "BoltzTraP2, band interpolation and Boltzmann transport (12 atoms, 6 bands, 629 irreducible k-points): 16 s on 4 vCPUs (AMD EPYC).", "Together these used 16 vCPU-minutes."]}}